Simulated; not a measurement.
{"sort": "dissociative adsorption", "process": "Steps of this sort occur in chemical vapour and atomic layer deposition. These molecules and this surface are one of many combinations that were calculated for comparison, and need not be a working process.", "equation": "MoCl₅ → MoCl₄* + Cl*", "notation": "A star marks what is bound to the surface.", "molecules": ["MoCl₅, molybdenum pentachloride"], "series": [{"series": "on several surfaces: MoCl₅ dissociates at its bond to Cl", "what_changes": "the surface"}, {"what_changes": "the central atom M", "here": "Mo"}, {"what_changes": "the rest of the precursor", "here": "MoCl₅"}], "method": {"slab": "The slab was cut from the bulk crystal, with 3 atomic layers. The lowest is held at the bulk's places. The best arrangements from annealing with the learned potential PET-MAD-S were at most 0.01 eV lower in DFT. The cell has r²SCAN+rVV10's own lattice constants. Real cubic TaN has vacancies. This perfect, thin slab distorts, which lifts one top N in four and lowers the energy by about 0.17 eV for each top Ta. That pattern is this cell's, not a measured one, and an adsorbate can change it. For this record DFT relaxed all but the 32 held atoms of the slab's 96 (Ta₄₈N₄₈), in a periodic cell of 12.41 by 12.41 Å at 90° (1.54 nm²) that is 25 Å high.", "dft": "Plane-wave PAW DFT in our DFT code, with a cutoff of 510 eV (around which the plane waves fade out), a 3×3 mesh of k-points centred on Γ, Gaussian smearing of 0.2 eV and a dipole correction. Each gas is one molecule in a box, at the same cutoff. Structures were converged on r²SCAN+rVV10's own forces, to 0.03 eV/Å unless a doubt says otherwise, by our optimiser, in which a learned potential only chooses the next point. Each energy is then a single point with a search for lower electronic states, magnetic ones included. The values in rev-vdW-DF2 and RPBE are such single points on r²SCAN+rVV10's structures, and not those methods' own minima or saddles. RPBE has no dispersion term, so can put a state that dispersion binds, as it does a large adsorbed molecule, far too high.", "search": "Paths were searched with the potential PET-MAD (PET-MAD-S 1.6, learned from r²SCAN without spin), with D3(BJ) added. From 18 choices of reacting atoms it relaxed 303 poses with the bonds half made, tried to climb from 48 of them to saddles, and drove the bonds from 30 other starts, and found 28 paths, repeats included. The choices were of these sorts: with the molecule's Mo brought to an N atom bonded to five Ta, and its Cl to a Ta atom bonded to five N; over one Ta atom; with the molecule's Mo brought to a Ta atom bonded to five N, and its Cl to a Ta atom bonded to five N; with only the ligand brought to a Ta atom bonded to five N. A second learned potential made 172 further searches for saddles and relaxed 200 poses of the adsorbed gas. 2 of the lowest paths were then tried in DFT. The record gives one that runs downhill from the gas if there is one, and otherwise the lowest, preferring those without side reactions. Each saddle has a negative curvature in DFT, and was followed down on both sides. A lower path, or another reaction altogether, may exist. Any barrier between the gas and the path's start wasn't searched for in DFT.", "zero_point_terms": "They are harmonic, from the vibrations of 12 atoms at and around the reacting bonds, with all the others held. Each is for r²SCAN+rVV10's own states, and needn't suit a method whose value is between others.", "warnings": "The optimiser's points go through the program's interface for dynamics, which can warn of a trajectory's energy whenever the search jumps to an unrelated structure. A real change of electronic state at a given structure shows against its single point, and is then listed as a doubt."}, "known_errors": ["This sort of step missed our check against measurements. Against 10 barriers from the gas to the dissociation of H₂, CH₄ and NH₃ on elemental metals, derived from experiments, r²SCAN+rVV10 was off by 0.34 eV on average (55% of their mean size), and too low in 9. Of 24 differences over 0.3 eV between those cases, r²SCAN+rVV10 had the right sign in 24, and was off by 0.26 eV (35%) on average. Most of the references are for a rigid face, where ours relaxes. That of H₂ on Ru is on the way in from the gas, where ours is a later saddle. No precursor was checked.", "In 97 random steps of this kind, searched with one potential, a second search with twice the tries found a path more than 0.1 eV lower, or one with no barrier, in 16, where barriers averaged 0.9 eV. Three slower ones hadn't ended, and neither search can find a mechanism that wasn't among its routes.", "On our structures, mostly of non-metals, VASP's single points repeated 133 of r²SCAN+rVV10's barriers to 0.008 eV on average (1% of their mean size), and 159 reaction energies to 0.012 eV (1%). A finer k-mesh moved such values by under 0.01 eV on average (under 1%), and by 0.17 eV at most.", "This face's energies depend on the slab's thickness. Molecules and reactions weren't tested so. ", "Energies are electronic ones, extrapolated to no smearing, with no zero-point, thermal or entropy terms and no spin–orbit coupling. They hold for this slab and coverage, and the slab's size wasn't varied for this case."], "doubts": ["Some of these results are doubtful; see the notes after them."], "reacting_bonds": {"site_and_mechanism": "over one Ta atom", "bonds_to_break": ["Mo97–Cl98"], "pairs_that_the_search_drew_together": ["Mo97–Ta74", "Cl98–Ta74"]}, "outcome": "One saddle was found on the path.", "values": [{"quantity": "barrier"}, {"quantity": "saddle's energy from the gas", "definition": "The energy of the saddle less that of the reactants apart. It's negative where the saddle lies below the gas's level.", "eV": {"r²SCAN+rVV10": -7.24, "rev-vdW-DF2": -6.26, "RPBE": -4.08}, "agreement": "The slab's 2 methods with dispersion agree on the sign, and span 0.98 eV, or 14% of r²SCAN+rVV10's value. RPBE, without dispersion, has the same sign as r²SCAN+rVV10.", "zero_point_term_to_add_eV": {"r²SCAN+rVV10": 0.04}}, {"quantity": "reverse barrier"}, {"quantity": "adsorption energy", "definition": "The energy of the path's start less that of the reactants apart. It's negative where the gas binds, before it reacts. Only places near the reacting sites were searched.", "eV": {"r²SCAN+rVV10": -7.97, "rev-vdW-DF2": -7.12, "RPBE": -5.04}, "agreement": "The slab's 2 methods with dispersion agree on the sign, and span 0.85 eV, or 11% of r²SCAN+rVV10's value. RPBE, without dispersion, has the same sign as r²SCAN+rVV10.", "zero_point_term_to_add_eV": {"r²SCAN+rVV10": 0.07}}, {"quantity": "reaction energy", "definition": "The energy of the path's end less that of the reactants apart. It's negative where the step releases energy. The product is the minimum in which this path ends, and may not be the lowest.", "eV": {"r²SCAN+rVV10": -8.55, "rev-vdW-DF2": -7.68, "RPBE": -5.44}, "agreement": "The slab's 2 methods with dispersion agree on the sign, and span 0.87 eV, or 10% of r²SCAN+rVV10's value. RPBE, without dispersion, has the same sign as r²SCAN+rVV10.", "zero_point_term_to_add_eV": {"r²SCAN+rVV10": 0.08}}, {"quantity": "reaction energy to the lowest product found", "definition": "The same equation's energy, to the lowest product of a separate search over sites and conformers, which a learned potential proposed and DFT relaxed. No path to that product was calculated. This case's series take this value. Its route or site, before it relaxed: over one Ta atom.", "eV": {"r²SCAN+rVV10": -8.64, "rev-vdW-DF2": -7.77, "RPBE": -5.52}, "agreement": "The slab's 2 methods with dispersion agree on the sign, and span 0.87 eV, or 10% of r²SCAN+rVV10's value. RPBE, without dispersion, has the same sign as r²SCAN+rVV10."}], "notes": ["Where two minima follow each other on the path, the saddle between them wasn't located. They can differ in conformation or in bonding.", "In the potential, 1 of the 28 paths that were found reached the product with no saddle.", "In rev-vdW-DF2 the atoms' moments differ much from r²SCAN+rVV10's in the surface before the step, the path's start, the saddle, intermediate 2 and the path's end.", "In RPBE the atoms' moments differ much from r²SCAN+rVV10's in the surface before the step, the path's start, the saddle, intermediate 2 and the path's end."], "states": {"about": "All of these are r²SCAN+rVV10's, unless a key names another method. An atom's number is its place in the cell, and a bonded neighbour is any atom within about 1.3 times the sum of the covalent radii, which at a saddle can be a mere contact. Energies count from the surface before the step, with any arriving gas far away. An imaginary wavenumber is from DFT's curvature along a direction that the optimiser's model gave, so its size is a lower limit. Atoms' moments are Hirshfeld's. Where a molecule has no bound empty level, its LUMO is a state of its box. A d band's centre is taken from 10 eV below the Fermi level to 5 eV above. The dipole is the whole cell's, and is positive where its positive end is on top.", "in_order": [{"state": "the surface before the step", "is": "a minimum", "bonded_neighbours_Å": {"Ta74": "N58 2.12, N90 2.15, N89 2.19, N86 2.20, N85 2.38"}, "bader_charges_e": {"Ta74": 1.82}, "moments_muB": {"cell": 0.12, "Ta74": -0.01}, "work_function_eV": 3.34, "d_band_centres_from_the_fermi_level_eV": {"Ta74": -0.02}, "dipole_e_Å": 0.33}, {"state": "the arriving gas", "is": "a molecule of MoCl₅", "lengths_Å": {"Mo97–Cl98": 2.24}, "bonded_neighbours_Å": {"Cl98": "Mo97 2.24"}, "bader_charges_e": {"Mo97": 2.08, "Cl98": -0.39}, "moments_muB": {"molecule": 1.0, "Mo97": 0.79}, "homo_lumo_gap_eV": {"r²SCAN+rVV10": 0.49}}, {"state": "the path's start", "is": "a minimum", "energy_eV": -7.97, "lengths_Å": {"Mo97–Cl98": 2.43, "Mo97–Ta74": 2.76, "Cl98–Ta74": 2.41}, "bonded_neighbours_Å": {"Ta74": "N85 2.22, N86 2.22, N89 2.23, N58 2.31, N90 2.34, Cl98 2.41", "Cl98": "Ta74 2.41, Mo97 2.43"}, "bader_charges_e": {"Ta74": 1.99, "Mo97": 1.34, "Cl98": -0.57, "sum over the atoms from the gas": -1.63}, "moments_muB": {"cell": 0.45, "Ta74": -0.1, "Mo97": 0.71, "Cl98": 0.03}, "work_function_eV": 4.83, "dipole_e_Å": -0.98}, {"state": "intermediate 1", "is": "a minimum", "energy_eV": -7.81, "lengths_Å": {"Mo97–Cl98": 2.44, "Mo97–Ta74": 2.75, "Cl98–Ta74": 2.4}}, {"state": "the saddle", "is": "a saddle", "energy_eV": -7.24, "lengths_Å": {"Mo97–Cl98": 3.54, "Mo97–Ta74": 2.63, "Cl98–Ta74": 2.74}, "imaginary_wavenumber_per_cm": 31, "bonded_neighbours_Å": {"Ta74": "N86 2.17, N85 2.21, N90 2.30, N89 2.31, N58 2.50, Cl98 2.74", "Cl98": "Ta75 2.51, Ta74 2.74"}, "bader_charges_e": {"Ta74": 1.88, "Mo97": 1.16, "Cl98": -0.63, "sum over the atoms from the gas": -1.87}, "moments_muB": {"cell": 0.69, "Ta74": -0.05, "Mo97": 0.32, "Cl98": 0.01}, "work_function_eV": 4.65, "dipole_e_Å": -0.83}, {"state": "intermediate 2", "is": "a minimum", "energy_eV": -8.29, "lengths_Å": {"Mo97–Cl98": 4.98, "Mo97–Ta74": 2.67, "Cl98–Ta74": 4.11}, "bonded_neighbours_Å": {"Ta74": "N89 2.20, N85 2.23, N86 2.25, N90 2.29, N58 2.30, Cl101 2.44", "Cl98": "Ta75 2.40"}, "bader_charges_e": {"Ta74": 2.04, "Mo97": 1.14, "Cl98": -0.65, "sum over the atoms from the gas": -1.98}, "moments_muB": {"cell": 0.45, "Ta74": -0.02, "Mo97": 0.13, "Cl98": 0.0}, "work_function_eV": 4.17, "dipole_e_Å": -0.42}, {"state": "the path's end", "is": "a minimum", "energy_eV": -8.55, "lengths_Å": {"Mo97–Cl98": 5.33, "Mo97–Ta74": 3.33, "Cl98–Ta74": 3.97}, "bonded_neighbours_Å": {"Ta74": "N90 2.15, N86 2.20, N58 2.23, N85 2.27, N89 2.35, Cl101 2.48", "Cl98": "Ta75 2.38"}, "bader_charges_e": {"Ta74": 1.94, "Mo97": 1.11, "Cl98": -0.65, "sum over the atoms from the gas": -2.02}, "moments_muB": {"cell": -0.48, "Ta74": -0.01, "Mo97": -0.02, "Cl98": 0.0}, "work_function_eV": 4.14, "dipole_e_Å": -0.32}]}, "structures": {"about": "Positions in Å of the reacting groups and the atoms that hold them, with the vacuum along +z. The slab is periodic in its plane, so two bonded atoms may be printed a cell apart. The minima and saddles are r²SCAN+rVV10's."}, "notes_on_the_results": {"doubts": ["By the path's start, Ta34–N93 parted too. The equation doesn't show that, and the energies include it.", "By intermediate 1, Ta36–N95 parted too. The equation doesn't show that, and the energies include it.", "The program warned of the electronic state or energy of the saddle (changed order)."]}, "run_times": ["search for the step's paths with the learned potential PET-MAD and D3(BJ), 2 runs (102 atoms): 2,029 to 3,956 s each on 16 vCPUs (AMD EPYC).", "first guesses at the step's saddles with the learned potential PET-MAD and D3(BJ), 2 runs (102 atoms): 247 to 270 s each on 16 vCPUs (AMD EPYC).", "searches for saddles and their ends with a learned potential, and not DFT, 6 runs (102 atoms): 35 to 208 s each on one shared H100.", "turning groups about their bonds, with no energies, 2 runs: 2 s each on 4 vCPUs (AMD EPYC, Intel Xeon).", "relaxations with a learned potential, and not DFT, 3 runs (102 atoms): 27 to 61 s each on one shared H100.", "checks of the proposed structures with the learned potential PET-MAD and D3(BJ), 3 runs (102 atoms): 32 to 202 s each on 8 vCPUs (AMD EPYC, Intel Xeon).", "r²SCAN+rVV10 relaxation in our DFT code, with the learned potential PET-MAD choosing the steps (96 atoms): 511 s on 16 vCPUs (AMD EPYC).", "r²SCAN+rVV10 single point in our DFT code, with a search for lower electronic states (96 atoms): 11,662 s on 16 vCPUs (AMD EPYC).", "r²SCAN+rVV10 relaxation of a molecule in our DFT code, with the learned potential PET-MAD choosing the steps (6 atoms): 71 s on 8 vCPUs (AMD EPYC).", "r²SCAN+rVV10 single point of a molecule in our DFT code, with a search for lower electronic states (6 atoms): 48 s on 8 vCPUs (AMD EPYC).", "r²SCAN+rVV10 search for saddles and their ends in our DFT code, with the learned potential PET-MAD choosing the steps, 3 runs (102 atoms): 36,161 to 56,272 s each on 32 vCPUs (AMD EPYC, Intel Xeon).", "r²SCAN+rVV10 relaxation in our DFT code, with the learned potential PET-MAD choosing the steps, 10 runs (102 atoms): 2,495 to 15,191 s each on 32 vCPUs (AMD EPYC, Intel Xeon).", "r²SCAN+rVV10 single point in our DFT code, with a search for lower electronic states, 15 runs (102 atoms): 1,290 to 4,809 s each on 32 vCPUs (AMD EPYC, AMD EPYC 9755, Intel Xeon).", "search for the lowest product with the learned potential PET-MAD and D3(BJ) (102 atoms): 378 s on 16 vCPUs (Intel Xeon).", "rev-vdW-DF2 single point of a molecule in our DFT code, with a search for lower electronic states (6 atoms): 30 s on 8 vCPUs (AMD EPYC).", "RPBE single point of a molecule in our DFT code, with a search for lower electronic states (6 atoms): 20 s on 8 vCPUs (AMD EPYC).", "rev-vdW-DF2 single point in our DFT code, with a search for lower electronic states, 4 runs (96 to 102 atoms): 387 to 903 s each on 32 vCPUs (AMD EPYC, AMD EPYC 9755).", "RPBE single point in our DFT code, with a search for lower electronic states, 4 runs (96 to 102 atoms): 547 to 2,334 s each on 32 vCPUs (AMD EPYC, AMD EPYC 9755, Intel Xeon).", "r²SCAN+rVV10 force constants by finite differences in our DFT code, 6 runs (102 atoms): 8,801 to 21,140 s each on 32 vCPUs (AMD EPYC, AMD EPYC 9755, Intel Xeon).", "r²SCAN+rVV10 force constants by finite differences in our DFT code (6 atoms): 450 s on 8 vCPUs (Intel Xeon).", "r²SCAN+rVV10 force constants by finite differences in our DFT code, 2 runs (96 atoms): 2,771 to 2,797 s each on 16 vCPUs (AMD EPYC).", "rev-vdW-DF2 single points on 4 structures in our DFT code, with a search for lower electronic states (102 atoms): 3,712 s on 32 vCPUs (AMD EPYC 9755).", "RPBE single points on 4 structures in our DFT code, with a search for lower electronic states (102 atoms): 7,123 s on 32 vCPUs (AMD EPYC 9755)."]}